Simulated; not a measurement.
{"film": "amorphous In–Zn oxide (In:Zn = 1:2)", "defect": "one added O", "series": "Added O atoms in amorphous In–Zn oxide (In:Zn = 1:2), from site to site", "method": "Plane-wave PAW DFT in our DFT code, at the one k-point (¼, ¼, ¼) and at the film's own fixed lattice. r²SCAN found the structures, with the middle of a smooth cutoff at 330 eV in the searches and then at 540 eV. HSE06, DD-PBE0 and HISS are single points at those structures, at 510 eV. DD-PBE0 has 1/ε∞ = 0.249 of exact exchange, by the film's calculated ε∞, and HISS is a double range-separated hybrid. An even number of electrons was relaxed without spin, and then tested for a lower magnetic state in r²SCAN, but in the hybrids only at a peroxide's saddles with a narrow gap. \"HSE06, relaxed\" is no single point, but has each structure converged again in HSE06. At each charge DFT relaxed starting structures about the site. Where a first round of those gave a form of the wanted sort, with an even number of electrons, a learned potential proposed more. The lowest form of that sort was taken, which needn't be the lowest in the cell. Where hops were searched, it then settled, step by step, into any lower minimum that it reaches with its charge kept, either over less than 0.2 eV or, if that minimum is no hop away, by a way no higher than its lowest hop. The film wasn't annealed about it. At −2 the added O is an oxide ion like the rest, and is taken to be the one that is left over when all O are matched to the perfect film's sites by the least movement. At 0 two O are bonded, as a peroxide. The first starts lay within about 3.5 Å of the chosen O, and were followed wherever they relaxed to. The charge −1, which has one hole within 4.2 Å of the added O, was searched from their forms. A single hole counts as trapped if two atoms have at least 0.45 of its spin in r²SCAN, by Hirshfeld's moments. r²SCAN tends to spread a hole, and to distort the film too little about it. It may find none where a hybrid would, and the hybrids' single points may bind one too weakly. That, or a missed form, would make the correlation energy U too low. So a hole was also relaxed in HSE06 directly, with the metals pushed back from one O near the defect, and the spin set there. It began from r²SCAN's lowest minimum, or from the form with no hole, and r²SCAN's starts may include its result. In \"HSE06, relaxed\", levels and comparisons between sites take the lower of the two forms, unless that hole went over 4.2 Å away. Where it's over 0.1 eV the lower, those comparisons leave out the other methods' values that involve this charge, as a film's means always do. They leave out those values in every method where HSE06's hole didn't stay at the defect, and r²SCAN's lies over 0.2 eV above one that spread or went elsewhere. A formation energy has the Fermi level at the same method's conduction edge, counts O from ½O₂ at rest, and has Kumagai and Oba's correction for a charge's images. A level (q/q′) is the Fermi level at which those charges' lowest forms tie. Unless they say otherwise, levels are counted from the same method's conduction edge in the perfect cell, with its atoms at rest, so a positive one is in the band. The valence edge is that cell's highest filled level, and a level under it means that the holes would rather be in the band. Two charges' forms may lie at different places, and what is calculated from both then includes the energy of that move. The edges are from a 2×2×2 mesh through Γ. Electrons that spread over more than a quarter of the atoms are the band's, and give no value. Atoms' charges and spins, lengths and harmonic wavenumbers are r²SCAN's, the last with all but the defect's own atoms held. A free energy adds the ideal gases, those atoms' modes and an O₂'s spin states, less the chosen O's three modes for each O of the film that those atoms include or replace, and no other change in the film's vibrations or edges. To see whether the glass itself had relaxed, each of r²SCAN's forms was undone and relaxed, which can miss a gain. A form one hop away wasn't, and may include one. It's the end of a hop that was recorded, and others may end lower. In, Ga and Zn count as bonded to O, F or N within 2.65, 2.35 and 2.5 Å, and to Cl within 0.35 more. Two anions are bonded within 2.1 Å, or 2.3 with Cl. A metal's count of O leaves out an added O₂. Its bond to O is broken or made if it passes that length by 0.15 Å on both sides. Coordinates are in Å from the middle of the defect's anions, or from the O that has most of a lone hole, as are a form's distances to the chosen site and to other forms. The film's change leaves out any atom that is added or taken out, with its bonds.", "film's_making": "The film is modelled by 7 cubic, periodic and stoichiometric cells of 156 atoms, with no surface and no hydrogen of their own. A learned potential cooled each from a melt, at 10 K/ps from 1,900 to 700 K, at no pressure. 1 more of this film's cells was dropped for beginning to crystallise. r²SCAN relaxed the cells to zero pressure, though a cube keeps a shear stress of about 1 GPa, and aged them: it put a vacancy (neutral, and +2) or a proton at each O, or a hydride beside each metal atom, relaxed, undid that and relaxed again, and kept any form that was over 0.04 eV lower with no O–O or metal–metal bond. A wider search can still find lower ones. A sputtered or ALD film isn't made so, and its structure may differ.", "known_errors": "At 30 sites of ten such defects in three compositions, r²SCAN's search was repeated with up to twice the starts and other random shakes. Of their 55 forms, 51 kept their energy within 0.05 eV. The other four differed by 0.3 to 0.5 eV (20 to 35% of r²SCAN's mean gap), two each way, so a search can miss a lower form. In cells four times as large, relaxed again in r²SCAN at the lower cutoff and with no new search, 55 formation energies moved by 0.13 eV, and 39 levels by 0.12 (root mean squares; both about 9% of that gap). Those of charged added O, of two holes and of two trapped electrons moved by up to 0.5. At the same structures, 16 r²SCAN levels differed in VASP by 0.04 eV, and 47 formation energies by 0.08 (root mean squares; 3 and 6% of that gap). From each method's conduction edge, 27 two-electron levels of added O, and of N, F or Cl in an O's place, lay on average 0.60 eV higher in r²SCAN than in the RPA with G₀W₀'s edge, and 0.42 higher in HSE06 (20 and 14% of G₀W₀'s gap). DD-PBE0's and HISS's differed from the RPA's by 2 and 4% of it (root mean squares).", "lab_check": "No energy or level of this defect in an amorphous film was compared with a measurement, so those and their trends with composition are unchecked. We found no sound measured energy of a peroxide of In, Ga or Zn. In crystals, the enthalpies of making Li₂O₂, SrO₂ and BaO₂ from their metals' oxides and O₂ were compared with measured ones, at 298 K and with r²SCAN's harmonic modes. HSE06's were too high by 0.29 eV for each added O (a root mean square; 49% of their size), which misses our bar of 0.2 eV, DD-PBE0's by 49%, HISS's by 41% and r²SCAN's by 27%. HSE06's changes between metals were off by 17% of the measured changes, within our bar of 50%. HSE06's gap of amorphous InGaZnO₄ is 21% under measured ones, and DD-PBE0's and HISS's are 8 to 9% over.", "cell": {"atoms": "In24 Zn48 O84", "side_Å": 12.44, "film's_density_g/cm³": 6.17}, "site": "cell 3, site 80, an O that was chosen at random, apart from its cell's others", "cell's_gap_eV": {"r²SCAN": 0.9, "HSE06": 1.99, "DD-PBE0": 2.67, "HISS": 2.89, "HSE06, relaxed": 2.07}, "calculated_static_permittivity_in_the_correction": 14.1, "charges": [{"charge": "0", "starting_structures": "42", "it_is": "a peroxide ion", "bonds": ["O–O at 1.494 Å"], "its_anions": [{"atom": "O", "its_metals_(and_how_many_O_each_has)": "Zn at 2.04 Å (5 O), Zn at 2.05 Å (5 O), Zn at 2.11 Å (4 O)", "Bader_charge_e": -0.71}, {"atom": "O", "its_metals_(and_how_many_O_each_has)": "Zn at 2.01 Å (6 O), Zn at 2.02 Å (4 O)", "Bader_charge_e": -0.7}], "from_the_chosen_site_Å": 3.0, "film's_change": {"furthest_move": "O by 0.78 Å", "move_over_0.5_Å": "1 O", "bonds_broken": "1 In–O and 2 Zn–O"}, "atoms_within_3.5_Å_xyz": "O -0.72 -0.17 -0.08; O 0.72 0.17 0.08; Zn -1.26 1.78 -0.37; Zn -0.68 -1.61 -1.52; Zn -0.96 -1.38 1.63; Zn 1.02 1.22 1.76; Zn 2.13 -1.11 0.75; O -0.03 -0.29 2.88; O -1.12 2.08 1.69; O -0.91 -2.84 0.33; O -0.08 -0.13 -3.07; O 0.09 2.77 -1.35; Zn 0.73 1.59 -2.71; O 1.03 -2.54 -1.77; O 3.15 -0.70 -0.84; O -2.73 0.99 -1.73; O 2.57 2.29 0.61", "its_own_atoms'_wavenumbers_cm⁻¹": [858, 453, 390, 356, 339, 227], "formation_energy_eV": {"r²SCAN": 0.29, "HSE06": 0.38, "DD-PBE0": 0.37, "HISS": 0.08, "HSE06, relaxed": 0.37}, "to_add_for_a_free_energy_eV": {"against": "0.2 bar of O₂"}}, {"charge": "−1", "starting_structures": "7", "its_anions": [{"atom": "O", "its_metals_(and_how_many_O_each_has)": "Zn at 1.97 Å (5 O), Zn at 2.05 Å (4 O), Zn at 2.09 Å (5 O)", "Bader_charge_e": -0.94, "spin": 0.61}], "atoms_with_at_least_0.1_of_the_hole's_spin": [{"atom": "O", "its_metals_(and_how_many_O_each_has)": "Zn at 1.97 Å (5 O), Zn at 2.05 Å (4 O), Zn at 2.09 Å (5 O)", "Bader_charge_e": -0.94, "spin": 0.61, "is_the_defect's_own_atom": true}, {"atom": "O", "its_metals_(and_how_many_O_each_has)": "Zn at 1.99 Å (4 O), Zn at 2.02 Å (4 O), In at 2.14 Å (6 O), Zn at 2.14 Å (5 O)", "Bader_charge_e": -1.23, "spin": 0.1, "from_the_first_Å": 2.71, "is_the_defect's_own_atom": false}, {"atom": "O", "its_metals_(and_how_many_O_each_has)": "Zn at 2.01 Å (4 O), Zn at 2.06 Å (5 O), In at 2.17 Å (6 O), In at 2.24 Å (6 O)", "Bader_charge_e": -1.24, "spin": 0.1, "from_the_first_Å": 2.75, "is_the_defect's_own_atom": false}], "from_the_chosen_site_Å": 3.44, "film's_change": {"furthest_move": "Zn by 0.67 Å", "move_over_0.5_Å": "1 Zn", "bonds_broken": "1 In–O and 1 Zn–O"}, "atoms_within_3.5_Å_xyz": "O 0.00 0.00 0.00; Zn 1.93 -0.11 0.39; Zn -0.43 1.89 -0.68; Zn -1.20 -1.62 0.54; O -0.60 1.00 -2.45; O -0.45 -1.22 2.42; O -1.68 -1.78 -1.39; O 2.36 0.92 -1.46; O -2.36 1.82 -0.13; O 1.98 1.13 1.97; Zn 1.21 0.19 -2.84; O 2.13 -2.13 0.73; In -2.49 0.17 -1.86; Zn -2.50 1.08 1.68; O -2.93 -0.80 1.32; Zn 0.90 0.05 3.21; O 0.29 3.37 0.26; Zn -0.12 -2.30 -2.50", "formation_energy_eV": {"r²SCAN": 0.28, "HSE06": 0.55, "DD-PBE0": 0.24, "HISS": -0.01, "HSE06, relaxed": 0.47}, "of_which_the_images'_correction_in_r²SCAN_eV": 0.12, "the_hole_as_it_relaxed_in_HSE06_directly,_with_that_method's_lengths_and_spins": {"its_anions": [{"atom": "O", "its_metals_(and_how_many_O_each_has)": "Zn at 2.03 Å (5 O), Zn at 2.14 Å (5 O), Zn at 2.17 Å (4 O)", "spin": 0.83}], "atoms_with_at_least_0.1_of_the_hole's_spin": [{"atom": "O", "its_metals_(and_how_many_O_each_has)": "Zn at 2.03 Å (5 O), Zn at 2.14 Å (5 O), Zn at 2.17 Å (4 O)", "spin": 0.83, "is_the_defect's_own_atom": true}], "from_the_chosen_site_Å": 3.41, "from_the_other_charges'_forms_Å": {"0": 4.6, "−2": 0.1}, "film's_change": {"furthest_move": "Zn by 0.53 Å", "move_over_0.5_Å": "1 Zn", "bonds_broken": "1 In–O and 1 Zn–O"}, "formation_energy_eV": {"HSE06, relaxed": 0.47}}}, {"charge": "−2", "starting_structures": "39", "it_is": "an oxide ion", "its_anions": [{"atom": "O", "its_metals_(and_how_many_O_each_has)": "Zn at 1.91 Å (5 O), Zn at 1.94 Å (4 O), Zn at 1.95 Å (5 O)", "Bader_charge_e": -1.29}], "from_the_chosen_site_Å": 3.47, "film's_change": {"furthest_move": "Zn by 0.82 Å", "move_over_0.5_Å": "2 Zn", "bonds_broken": "2 In–O and 1 Zn–O"}, "atoms_within_3.5_Å_xyz": "O 0.00 0.00 0.00; Zn 1.87 -0.07 0.38; Zn -0.43 1.79 -0.62; Zn -1.15 -1.48 0.56; O -1.73 -1.75 -1.39; O -0.68 1.13 -2.55; O -0.51 -1.28 2.57; O 2.34 0.97 -1.51; O -2.40 1.82 -0.14; Zn 1.10 0.25 -2.80; O 1.96 1.19 2.02; O 2.15 -2.14 0.76; In -2.49 0.22 -1.89; Zn -2.52 1.10 1.68; Zn 0.84 0.06 3.18; O -2.95 -0.77 1.32; Zn -0.16 -2.25 -2.49; O 0.25 3.38 0.22", "its_own_atoms'_wavenumbers_cm⁻¹": [541, 509, 200], "highest_filled_Kohn–Sham_level,_where_it's_over_the_valence_edge_and_lies_at_the_defect,_from_the_conduction_edge_eV": {"r²SCAN": -0.16, "HSE06": -1.19, "DD-PBE0": -1.87, "HISS": -2.06, "HSE06, relaxed": -1.26}, "formation_energy_eV": {"r²SCAN": 0.01, "HSE06": -0.07, "DD-PBE0": -0.68, "HISS": -1.03, "HSE06, relaxed": -0.12}, "of_which_the_images'_correction_in_r²SCAN_eV": 0.46, "to_add_for_a_free_energy_eV": {"against": "0.2 bar of O₂", "100 °C": 0.38}}], "between_the_charges'_forms_in_r²SCAN_Å": {"0 and −1": 4.6, "0 and −2": 4.7, "−1 and −2": 0.0}, "levels_from_the_conduction_edge_eV": {"(0/−2)": {"r²SCAN": -0.14, "HSE06": -0.23, "DD-PBE0": -0.53, "HISS": -0.56, "HSE06, relaxed": -0.25}, "(0/−1)": {"r²SCAN": -0.01, "HSE06": 0.17, "DD-PBE0": -0.13, "HISS": -0.09, "HSE06, relaxed": 0.1}, "(−1/−2)": {"r²SCAN": -0.27, "HSE06": -0.62, "DD-PBE0": -0.92, "HISS": -1.02, "HSE06, relaxed": -0.6}}, "those_levels_over_the_valence_edge_eV": {"(0/−2)": {"r²SCAN": 0.76, "HSE06": 1.77, "DD-PBE0": 2.14, "HISS": 2.34, "HSE06, relaxed": 1.82}, "(0/−1)": {"r²SCAN": 0.9, "HSE06": 2.16, "DD-PBE0": 2.54, "HISS": 2.8, "HSE06, relaxed": 2.17}, "(−1/−2)": {"r²SCAN": 0.63, "HSE06": 1.37, "DD-PBE0": 1.75, "HISS": 1.87, "HSE06, relaxed": 1.47}}, "correlation_energy_U,_the_second_electron's_level_less_the_first's_eV": {"r²SCAN": -0.26, "HSE06": -0.79, "DD-PBE0": -0.79, "HISS": -0.94, "HSE06, relaxed": -0.7}, "stablest_of_these_charges_at_the_conduction_edge,_before_any_hop": {"r²SCAN": "−2", "HSE06": "−2", "DD-PBE0": "−2", "HISS": "−2", "HSE06, relaxed": "−2"}, "those_methods_agree_on_it": true, "notes": ["At charge −2, in r²SCAN, the highest filled level lies over the conduction edge or within 0.3 eV of it, so in a larger cell the band may take its electrons."], "note_on_the_runs": "A run of rough relaxations has up to four, with the time of all and the steps of the longest.", "run_times": ["rough r²SCAN relaxations of a search, in our DFT code, 32 runs (156 to 157 atoms): 165 to 1,087 s each on 4 vCPUs (AMD EPYC, Intel Xeon).", "relaxations with a learned potential, and not DFT, 2 runs (157 atoms): 6 to 7 s each on one shared H100.", "r²SCAN relaxation and single point, in our DFT code, 4 runs (156 to 157 atoms): 125 to 330 s each on 8 vCPUs (AMD EPYC, Intel Xeon).", "single points in HSE06, DD-PBE0, HISS, with the search for lower states, in our DFT code (157 atoms): 46 s on one H100.", "HSE06 relaxation and single point, in our DFT code, 2 runs (157 atoms): 25 to 53 s each on one H100.", "r²SCAN force constants by finite differences, in our DFT code, 3 runs (156 to 157 atoms): 174 to 455 s each on 8 vCPUs (AMD EPYC, Intel Xeon).", "single points in HSE06, DD-PBE0, HISS, with the search for lower states, in our DFT code, 2 runs (157 atoms): 1,130 to 3,299 s each on 16 vCPUs (AMD EPYC, Intel Xeon).", "HSE06 relaxation and single point, in our DFT code, 2 runs (157 atoms): 678 to 3,154 s each on 16 vCPUs (Intel Xeon).", "the molecule O₂ in each method, in our DFT code (2 atoms): 65 s on one H200.", "rough r²SCAN relaxations of a search, in our DFT code (156 atoms): 36 s on 8 vCPUs (AMD EPYC).", "single points in HSE06, DD-PBE0, HISS, with the search for lower states, in our DFT code (156 atoms): 35 s on one H200.", "HSE06 relaxation and single point, in our DFT code (156 atoms): 18 s on one H200.", "single points in r²SCAN, HSE06, DD-PBE0, HISS, with the search for lower states, in our DFT code (156 atoms): 93 s on one H200.", "single points in HSE06, with the search for lower states, in our DFT code (156 atoms): 37 s on one H200."]}